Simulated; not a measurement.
{"formula": "VRh4Pt4", "space_group": "I4/mmm", "property": "optical response and colour of a metal", "method": {"name": "r²SCAN", "program": "dft", "known_error": "In our tests on 21 metals, its reflectance near 633 nm missed the measured one by 4 percentage points in the median, but by 19 to 28 in copper, TiN and AuAl₂, and in an earlier test by 38 in VN."}, "notes": ["The spectrum is that of independent particles, without local fields or spin–orbit coupling. The free electrons' damping isn't calculated, but taken as 0.1 eV. The transitions between bands are smeared by 0.1 eV, and their lifetimes, which would smooth peaks and dips, are left out.", "A reflectance is a flat surface's at normal incidence, and the colour is that of its mirror reflection in daylight. They and ε are means over polarisations. The film is free-standing and has that mean ε, and the sunlight is AM1.5G. The sphere is far smaller than the wavelength, and a value for a range is a mean over photon energy.", "The lowest plasmon is taken as the first energy at which ε₁ rises through zero with an ε₂ under 2, or under 5 if that zero is sharp."], "values": {"unscreened_plasma_energy_of_free_electrons_eV": 5.51, "least_unscreened_plasma_energy_over_polarisations_eV": 5.37, "polarisation_of_plasmon_and_onset": "none, as they are those of the mean ε", "lowest_plasmon_eV": null, "interband_onset_eV": null, "reflectance_percent": {"450 nm": 75, "550 nm": 77, "633 nm": 79, "650 nm": 79}, "permittivity_at_633_nm": {"ε1": -31, "ε2": 38}, "interband_ε2": {"0.5 eV": 141, "0.75 eV": 87, "1 eV": 91, "1.25 eV": 87, "1.5 eV": 70, "2 eV": 35, "3 eV": 16, "5 eV": 5.5}, "plasmonic_quality_−ε1/ε2_at_633_nm": 0.82, "colour_CIELAB": {"L*": 90, "a*": 0, "b*": 2, "C*": 2}, "sunlight_absorbed_by_an_opaque_piece_percent": 22, "daylight_through_a_10_nm_film_percent": 10, "width_of_hyperbolic_range_eV": 0.0, "absorption_of_a_small_sphere_in_water_um2_per_um3": {"400 to 700 nm": 7.1, "700 to 1350 nm": 1.7}, "mean_interband_ε2_from_800_to_2500_nm": 90}, "structure": {"cell": {"a": 8.196, "c": 3.821}, "sites": [["V", "2a", 0, 0, 0], ["Rh", "8h", 0.3412, 0.3412, 0], ["Pt", "8i", 0.325, 0, 0]], "relaxed_in": "r²SCAN", "starting_structure": "a calculated one, made by putting other elements into a structure from the Materials Project or the Crystallography Open Database and relaxing it with the learned potential PET-OMat"}, "ground_state": {"method": "r²SCAN", "program": "dft", "energy_above_hull_meV_per_atom": 0, "magnetic_order": "none"}, "notes_on_the_results": {"notes": ["The free electrons' plasma energy is 5.51 eV (5.4 across c and 5.8 along c). The mean ε₁ first rises through zero at 9.03 eV, but with an ε₂ of 2.5 that is too damped to count as a plasmon. With such a loss a zero counts only if its width is under a fifth of its energy, and this one's width is 5.03 eV. The mean ε has no plasmon up to 24 eV.", "The mean ε₂ of the transitions between bands is already over 1 at 0.3 eV, the lowest energy that is looked at, so no onset is given.", "The absorption of a small sphere of it in water has no strong, clear peak between 0.5 and 5 eV, but rises to 79 μm² per μm³ by 5 eV. The sphere's plasmon needs ε₁ near −3.5 and a small ε₂."]}, "run_times": {"this_property": ["r²SCAN single point with independent-particle optics (9 atoms, 648 k-points, 165 bands, k·p interpolation between the k-points): 2.4 min on 4 vCPUs (AMD EPYC)."]}}